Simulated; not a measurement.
{"formula": "Yb2O2(CN2)", "space_group": "P-3m1", "property": "orbital make-up of the electronic states", "method": {"name": "r²SCAN, with Löwdin's projections of the states", "program": "our DFT code", "known_error": "In our tests on 61 crystals, our DFT code and VASP agreed within 0.05 eV on a centre and 1 point on a share nine times in ten, but another choice of orbitals often changes a share by 10 to 60% of itself, and typically moves a centre by 0.1 eV, or by 0.3 for an early metal's d and 0.7 for a metal's p."}, "notes": ["Our DFT code projects the states on free atoms' orbitals, made orthogonal by Löwdin's method, and our own script averages over energy, so counts and shares are approximate.", "A shell's centre is the mean energy of the middle 80% of its filled states, over all its element's atoms, and its marks are the means around their 10% and 90% points. Its count includes its share of the bonds, so a formally empty shell has one too.", "What a shell has below the lowest energy that is counted, as in the 2s bands of N, O and F, is left out, so its count can be short.", "Energies are from the valence-band top, and states are counted down to −12 eV. A shell may have gaps between its marks, so its centre is a mean and needn't be a level. Weight in a distant band can pull a mark far out, and the centre too.", "The shares of the highest filled and the lowest empty state are means over any states that are degenerate with them. Those within 0.3 eV can differ, since a flatter band nearby can outweigh that state.", "The rest of the states lies in shells that aren't named, such as most elements' outer s, or in no orbital, as between the atoms. Most metals' empty p shells aren't projected on, so their neighbours' counts and shares take in part of that weight.", "The d shell of Yb is wide enough to take in part of the neighbours' states, so its weight in the filled states can be too high.", "These states are calculated without spin–orbit coupling, which would split Yb 4f, and could mix or swap the make-up of the band edges.", "The remaining notes are on the crystal's structure and ground state.", "r²SCAN binds trivalent Yb too weakly, by about 0.6 eV for each Yb atom beyond its usual error, and divalent YbCl₂ by 0.4, in our tests against measurement. It also puts Yb's filled 4f levels too high, which narrows the gap of a compound of divalent Yb or closes it.", "The ground state's two gaps alone don't show whether spin–orbit coupling has inverted the bands.", "Beside the open 4f shell of trivalent Ce, Eu or Yb, the gap in r²SCAN usually opens at the 4f levels, and was 4 to 8 times too narrow in our tests on five oxides.", "r²SCAN can choose the wrong magnetic order, or give one to a crystal that really has none."], "caution": "The crystal's structure or ground state is in some doubt; see the notes after the results.", "structure": {"cell": {"a": 3.638, "c": 8.073}, "sites": [["Yb", "2d", "1/3", "2/3", 0.3226], ["C", "1a", 0, 0, 0], ["O", "2d", "1/3", "2/3", 0.6025], ["N", "2c", 0, 0, 0.1519]], "relaxed_in": "r²SCAN", "starting_structure": "a calculated one from the Materials Project"}, "values": {"filled_shells": {"Yb 5d": {"electrons_per_atom": 1.2, "centre_eV": -3.57, "lower_mark_eV": -6.0, "upper_mark_eV": -1.4}, "Yb 4f": {"electrons_per_atom": 13.0, "centre_eV": -1.78, "lower_mark_eV": -2.9, "upper_mark_eV": -0.8}, "C 2p": {"electrons_per_atom": 1.9, "centre_eV": -5.03, "lower_mark_eV": -5.7, "upper_mark_eV": -3.9}, "O 2p": {"electrons_per_atom": 4.9, "centre_eV": -2.64, "lower_mark_eV": -3.9, "upper_mark_eV": -1.0}, "N 2p": {"electrons_per_atom": 3.9, "centre_eV": -3.46, "lower_mark_eV": -6.2, "upper_mark_eV": -0.6}}, "shares_within_0.3_eV_of_the_valence_band_top_percent": {"N 2p": 46, "Yb 4f": 32, "O 2p": 18, "Yb 5d": 2, "the rest": 2}, "shares_within_0.3_eV_of_the_conduction_band_bottom_percent": {"Yb 4f": 91, "O 2p": 5, "Yb 5d": 2, "N 2p": 1, "the rest": 1}, "shares_of_the_highest_filled_state_percent": {"N 2p": 53, "Yb 4f": 30, "O 2p": 13, "Yb 5d": 2, "the rest": 1}, "shares_of_the_lowest_empty_state_percent": {"Yb 4f": 97, "the rest": 2}, "other_spins_edge_below_the_valence_band_top_eV": 0.25, "other_spins_edge_above_the_conduction_band_bottom_eV": 3.56, "top_and_bottom_have_opposite_spins": false}, "ground_state": {"method": "r²SCAN", "program": "our DFT code", "energy_above_hull_meV_per_atom": 0, "magnetic_order": "ferromagnetic", "kind_of_order_is_decided_in_this_method": false}, "notes_on_the_results": {"notes": ["The remaining notes are on the crystal's structure and ground state.", "The magnetic order is undecided, since the lowest states are too close to rank with confidence.", "The gap depends on the order: in r²SCAN and on the same k-points, another state, with opposed spins and no net moment, has a gap that is 0.11 eV wider."]}, "run_times": {"this_property": ["Our DFT code, r²SCAN single point with density of states (7 atoms, 324 k-points, 2,268-point k-mesh for the density of states, spin-polarised): 17 s on 16 vCPUs (AMD EPYC)."]}}